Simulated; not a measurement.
{"formula": "HgZn(SCN)4", "space_group": "I-4", "property": "refractive index and optical absorption", "method": {"name": "r²SCAN by independent particles, moved to HSE06's gap, without excitons, local fields, phonons or spin–orbit coupling", "program": "dft", "known_error": "In our tests on 54 crystals with direct gaps over 1.2 eV, it missed the refractive index measured below the gap by 3% on average, while Abbe numbers were about a quarter too high, and absorption near the edge was often only half the measured."}, "notes": ["Local fields, which are strong in a molecule or a molecular ion, would lower the index most along its bonds, and can halve the birefringence. If p, d or f levels of Hg form a band edge, spin–orbit coupling mixes them, which can brighten a weak or forbidden transition, though not one that parity forbids.", "The onsets share the error of HSE06's gap. In our tests on 150 semiconductors to which it gave 1 to 4 eV, HSE06 missed the measured gap by 0.3 eV on average, and was up to about 1 eV too narrow in ionic ones.", "The remaining notes are on the crystal's structure and ground state.", "The gap in r²SCAN is typically 20 to 30% too narrow, by our tests."], "values": {"refractive_index_at_long_wavelengths": 1.95, "electronic_permittivity": 3.79, "refractive_index_at_589_nm": 2.02, "refractive_index_at_589_nm_by_polarisation": {"across c": 2.09, "along c": 1.88}, "birefringence_at_long_wavelengths": 0.179, "birefringence_at_589_nm": 0.217, "abbe_number": 17, "onset_of_direct_absorption_at_1_per_μm_eV": 3.94, "onset_above_band_gap_eV": 0.3, "onset_of_direct_absorption_at_10_per_μm_eV": 3.98, "direct_absorption_at_589_nm_per_μm": 0, "efficiency_of_an_ideal_solar_cell_0.5_μm_thick_by_direct_absorption_percent": 0.0}, "structure": {"cell": {"a": 11.131, "c": 4.587}, "sites": [["Hg", "2a", 0, 0, 0], ["Zn", "2c", 0, 0.5, 0.25], ["C", "8g", 0.0743, 0.2763, 0.8867], ["N", "8g", 0.0447, 0.3617, 0.0146], ["S", "8g", 0.1185, 0.1586, 0.7016]], "relaxed_in": "r²SCAN", "starting_structure": "a measured one from the Crystallography Open Database"}, "ground_state": {"method": "r²SCAN", "program": "dft", "energy_above_hull_meV_per_atom": 274, "magnetic_order": "none"}, "notes_on_the_results": {"notes": ["Every transition is moved up by 0.84 eV, which makes the least direct gap 3.94 eV, as in HSE06. The band gap in HSE06 is 3.64 eV, and without phonons nothing is absorbed between the two.", "The transition across r²SCAN's least direct gap, at Γ, is weak: its Kane energy 2|p|²/m is 0.09 eV, as a mean over polarisations (0.00 across c and 0.28 along c). The first transition at that point whose mean Kane energy is 1 eV or more lies 0.24 eV higher. But absorption is strong just above that gap, so the transition across the least direct gap doesn't describe the edge.", "Up to 11 eV, the mean ε₂, smoothed by 0.1 eV, has 5 peaks, of which the lowest in energy and the most prominent are 2.9 at 4.2 eV, 6.8 at 4.7 eV, 7.8 at 6.3 eV and 6.9 at 6.8 eV."]}, "run_times": {"this_property": ["HSE06 single point with band energies (14 atoms, 45 k-points, bands at 5 k-points): 24 s on 16 vCPUs (AMD EPYC).", "r²SCAN single point with independent-particle optics (14 atoms, 81 k-points, 101 bands, k·p interpolation between the k-points): 34 s on 4 vCPUs (AMD EPYC).", "r²SCAN single point with independent-particle optics (14 atoms, 81 k-points, 1 k-point for the optics, 26 empty bands): 21 s on 4 vCPUs (AMD EPYC).", "Together these used 10 vCPU-minutes."]}}